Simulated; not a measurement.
{"formula": "Ti2FeNiIr2Al2", "space_group": "P-4m2", "property": "phonon-limited electrical resistivity", "method": {"name": "An attempt at harmonic phonons and their coupling to each spin's electrons by linear response in PBEsol, without spin–orbit coupling", "program": "dft", "known_error": "It leaves out magnons and disorder of the spins, and in our tests it gave 0.24 to 0.79 times the measured resistivities of seven magnets that are ordered at 300 K, and Fe's current a polarisation of 21%, against 77% measured in a film (arXiv:2412.20531)."}, "notes": ["It's in PBEsol since we don't run r²SCAN's linear response on magnets.", "The remaining notes are on the crystal's structure and ground state.", "r²SCAN can give a metal moments that are too large, or that the real one lacks, and can choose the wrong order."], "values": {"resistivity_300K_microohm_cm": null}, "structure": {"cell": {"a": 4.251, "c": 5.94}, "sites": [["Ti", "2g", 0, 0.5, 0.2454], ["Fe", "1a", 0, 0, 0], ["Ni", "1c", 0.5, 0.5, 0.5], ["Ir", "1b", 0.5, 0.5, 0], ["Ir", "1d", 0, 0, 0.5], ["Al", "2g", 0, 0.5, 0.7497]], "relaxed_in": "r²SCAN", "starting_structure": "a calculated one from the Open Quantum Materials Database"}, "ground_state": {"method": "r²SCAN", "program": "dft", "energy_above_hull_meV_per_atom": 0, "magnetic_order": "antiferromagnetic"}, "notes_on_the_results": {"notes": ["No value is given. PBEsol loses its moments, so the response would be of another state than the ground state's. Either state may be the real one."]}, "run_times": {"this_property": ["PBEsol single point, 3 runs (16 atoms): from 21 s (75 k-points, spin-polarised) to 1.8 min (432 k-points, spin-polarised) on 4 vCPUs (Intel Xeon), summing to 2.6 min.", "PBEsol relaxation (16 atoms, 200 k-points, spin-polarised, 7 steps): 26 s on 16 vCPUs (Intel Xeon).", "Together these used 18 vCPU-minutes."]}}